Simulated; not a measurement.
{"formula": "Mg2Pd3Si2", "space_group": "R3m", "property": "optical response and colour of a metal", "method": {"name": "r²SCAN", "program": "dft", "known_error": "In our tests on 21 metals, its reflectance near 633 nm missed the measured one by 4 percentage points in the median, but by 19 to 28 in copper, TiN and AuAl₂, and in an earlier test by 38 in VN."}, "notes": ["The spectrum is that of independent particles, without local fields or spin–orbit coupling. The free electrons' damping isn't calculated, but taken as 0.1 eV. The transitions between bands are smeared by 0.1 eV, and their lifetimes, which would smooth peaks and dips, are left out.", "A reflectance is a flat surface's at normal incidence, and the colour is that of its mirror reflection in daylight. They and ε are means over polarisations. The film is free-standing and has that mean ε, and the sunlight is AM1.5G. The sphere is far smaller than the wavelength, and a value for a range is a mean over photon energy. The dip is the lowest clear local minimum from 390 to 750 nm, and its place is only rough.", "The lowest plasmon is taken as the first energy at which ε₁ rises through zero with an ε₂ under 2, or under 5 if that zero is sharp. The strongest peak of energy loss can lie far higher."], "values": {"unscreened_plasma_energy_of_free_electrons_eV": 5.48, "least_unscreened_plasma_energy_over_polarisations_eV": 4.77, "polarisation_of_plasmon_and_onset": "across c", "lowest_plasmon_eV": 2.67, "interband_onset_eV": null, "width_of_clear_window_above_plasmon_eV": 0.0, "reflectance_percent": {"450 nm": 21, "550 nm": 65, "633 nm": 72, "650 nm": 72}, "permittivity_at_633_nm": {"ε1": -11, "ε2": 8.8}, "dip_in_reflectance": {"wavelength_nm": 440, "reflectance_percent": 19}, "interband_ε2": {"0.5 eV": 66, "0.75 eV": 38, "1 eV": 22, "1.25 eV": 17, "1.5 eV": 17, "2 eV": 7.7, "3 eV": 4.8, "5 eV": 8.1}, "plasmonic_quality_−ε1/ε2_at_633_nm": 1.2, "colour_CIELAB": {"L*": 84, "a*": -7, "b*": 42, "C*": 43}, "sunlight_absorbed_by_an_opaque_piece_percent": 34, "daylight_through_a_10_nm_film_percent": 52, "width_of_hyperbolic_range_eV": 0.0, "absorption_of_a_small_sphere_in_water_um2_per_um3": {"400 to 700 nm": 33, "700 to 1350 nm": 5.0}, "mean_interband_ε2_from_800_to_2500_nm": 28}, "structure": {"cell": {"a": 4.291, "c": 20.586}, "sites": [["Mg", "3a", 0, 0, 0], ["Mg", "3a", 0, 0, 0.4802], ["Pd", "3a", 0, 0, 0.123], ["Pd", "3a", 0, 0, 0.6149], ["Pd", "3a", 0, 0, 0.8697], ["Si", "3a", 0, 0, 0.2449], ["Si", "3a", 0, 0, 0.7413]], "relaxed_in": "r²SCAN", "starting_structure": "a calculated one from the Open Quantum Materials Database"}, "ground_state": {"method": "r²SCAN", "program": "dft", "energy_above_hull_meV_per_atom": 77, "magnetic_order": "none"}, "notes_on_the_results": {"notes": ["The free electrons' plasma energy is 5.48 eV (5.8 across c and 4.8 along c). The plasmon is given for light polarised across c, where the crystal conducts best. With the transitions between bands, the lowest plasmon lies at 2.67 eV, where that polarisation's ε₁ rises through zero and ε₂, with the free electrons' part, is 3.0. With such a loss a zero counts only if its width is under a fifth of its energy, and this one's width is 0.41 eV. By axis, the lowest plasmons are: 2.67 eV across c and none under 8 eV (a zero at 2.73 eV is too damped) along c.", "Up to 8 eV, the mean ε₂ of the transitions between bands has a local peak of 11 at 4.3 eV. For light polarised across c, the ε₂ of the transitions between bands is already over 1 at 0.3 eV, the lowest energy that is looked at, so no onset is given. It is over 1 at the plasmon, so no clear window, in which it would stay under 1, opens there.", "Between 0.5 and 5 eV, a small sphere of it in water absorbs with its most prominent peak at 2.49 eV, where its cross-section for each volume is 71 μm² per μm³ and ε is −2.7 + 3.4i for the polarisation that absorbs most. The sphere's plasmon needs ε₁ near −3.5 and a small ε₂.", "From 6.78 eV to 7.08 eV, ε₁ is negative for one polarisation and positive for another, and that is the widest of several such stretches. But to count as hyperbolic it has to be larger in size than ε₂ in both, and no such range is 0.05 eV wide. Within that stretch it comes nearest at 6.92 eV, where ε is 0.22 + 4.3i across c and −0.24 + 4.4i along c."]}, "run_times": {"this_property": ["r²SCAN single point with independent-particle optics (7 atoms, 500 k-points, 91 bands, k·p interpolation between the k-points): 1.9 min on 4 vCPUs (Intel Xeon)."]}}